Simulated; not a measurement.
{"formula": "Ba3Au3Ga2", "space_group": "Cmcm", "property": "Mössbauer parameters", "of": {"nucleus": "197Au"}, "method": {"name": "r²SCAN", "program": "dft", "known_error": "Those of linear gold(I) were 11 to 38% too small, and those of square-planar gold(III) up to 1.9 mm/s off, most of all where the measured one is near zero."}, "notes": ["Spin–orbit coupling is left out, which can move the gradients at and beside Au. In our tests it moved some heavy elements' by next to nothing, and Bi's in Bi₂Se₃ by over half.", "Where the asymmetry is near 1, the signs and Vzz's axis say little.", "The line was fitted to shifts from −1.47 to +2.45 mm/s, so one outside that range may be further off."], "values": {"sites": {"Au1": {"isomer_shift_mm_per_s": null, "quadrupole_splitting_mm_per_s": -3.3, "Vzz_1e21_V_per_m2": -28.6, "asymmetry": 0.73, "Vzz_axis": "along c"}, "Au2": {"isomer_shift_mm_per_s": null, "quadrupole_splitting_mm_per_s": 3.08, "Vzz_1e21_V_per_m2": 25.6, "asymmetry": 0.93, "Vzz_axis": "at 64° to its shortest bond (to Ga)"}}}, "structure": {"cell": {"a": 4.706, "b": 12.203, "c": 16.143}, "sites": [["Ba", "4c", 0, 0.1303, 0.25], ["Ba", "8f", 0, 0.4206, 0.102], ["Au", "4c", 0, 0.8206, 0.25], ["Au", "8f", 0, 0.1452, 0.0431], ["Ga", "8f", 0, 0.2884, 0.5913]], "relaxed_in": "r²SCAN", "starting_structure": "a calculated one from the Alexandria database"}, "ground_state": {"method": "r²SCAN", "program": "dft", "energy_above_hull_meV_per_atom": 83, "magnetic_order": "none"}, "notes_on_the_results": {"notes": ["The parameters are for atoms at rest. Velocities are for the γ ray of 77.3 keV. The splitting has the sign of eQVzz, for the ground level's tabulated quadrupole moment Q of +547 mb (Stone, IAEA, INDC(NDS)-0833, 2021). A site's number counts its element's sites in the structure's order.", "At Au1 the isomer shift comes out as +6.03 mm/s.", "At Au2 the isomer shift comes out as +5.52 mm/s.", "By Löwdin's projections in the DFT code, Au1's d orbitals hold 9.67 electrons, and dxy + dx²−y² − (dxz + dyz)/2 − dz² is +0.03, with z along the axis of Vzz; Au2's d orbitals hold 9.62 electrons, and dxy + dx²−y² − (dxz + dyz)/2 − dz² is −0.05, with z along the axis of Vzz. These counts move charge from anions to cations, so they compare only between sites with like neighbours, and to about 0.03 electron. A positive imbalance makes Vzz more positive, but uneven p orbitals, which aren't counted, often outweigh it.", "The isomer shift is against a source in Pt, from the density at the nucleus by a straight line that is fitted to the measured shifts of 12 sites. It misses those by nearly a fifth of their range, so the shift isn't given as a value."]}, "run_times": {"this_property": ["r²SCAN single point with electric field gradients (16 atoms, 480 k-points): 6.0 min on 4 vCPUs (Intel Xeon).", "r²SCAN single point with electric field gradients on a coarser k-mesh as a check (16 atoms, 192 k-points): 49 s on 4 vCPUs (Intel Xeon).", "r²SCAN single point (16 atoms, 192 k-points): 39 s on 16 vCPUs (Intel Xeon).", "Together these used 38 vCPU-minutes."]}}